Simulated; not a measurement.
{"formula": "NaPb2IO6", "space_group": "Fm-3m", "property": "orbital make-up of the electronic states", "method": {"name": "r²SCAN, with Löwdin's projections of the states", "program": "our DFT code", "known_error": "In our tests on 61 crystals, our DFT code and VASP agreed within 0.05 eV on a centre and 1 point on a share nine times in ten, but another choice of orbitals often changes a share by 10 to 60% of itself, and typically moves a centre by 0.1 eV, or by 0.3 for an early metal's d and 0.7 for a metal's p."}, "notes": ["Our DFT code projects the states on free atoms' orbitals, made orthogonal by Löwdin's method, and our own script averages over energy, so counts and shares are approximate.", "A shell's centre is the mean energy of the middle 80% of its filled states, over all its element's atoms, and its marks are the means around their 10% and 90% points. Its count includes its share of the bonds, so a formally empty shell has one too.", "What a shell has below the lowest energy that is counted, as in the 2s bands of N, O and F, is left out, so its count can be short.", "Energies are from the valence-band top, and states are counted down to −12 eV, or −17 for Pb 6s. A shell may have gaps between its marks, so its centre is a mean and needn't be a level. Weight in a distant band can pull a mark far out, and the centre too.", "The shares of the highest filled and the lowest empty state are means over any states that are degenerate with them. Those within 0.3 eV can differ, since a flatter band nearby can outweigh that state.", "The rest of the states lies in shells that aren't named, such as most elements' outer s, or in no orbital, as between the atoms. Most metals' empty p shells aren't projected on, so their neighbours' counts and shares take in part of that weight.", "These states are calculated without spin–orbit coupling, which would split I 5p and Pb 6p.", "The remaining notes are on the crystal's structure and ground state.", "A real form can lie above another if it is made at high pressure or temperature. DFT can also misrank two forms, as r²SCAN puts rutile above anatase, and hcp Co above bcc.", "The gap in r²SCAN is typically 20 to 30% too narrow, by our tests.", "With spin–orbit coupling a gap in r²SCAN is usually too narrow, so it needn't be nearer the real one than the gap without."], "caution": "The crystal's structure or ground state is in some doubt; see the notes after the results.", "structure": {"cell": {"a": 8.165}, "sites": [["Na", "4a", 0, 0, 0], ["Pb", "8c", 0.25, 0.25, 0.25], ["I", "4b", 0.5, 0.5, 0.5], ["O", "24e", 0.2707, 0, 0]], "relaxed_in": "r²SCAN", "starting_structure": "a calculated one from the Materials Project"}, "values": {"filled_shells": {"Pb 6s": {"electrons_per_atom": 1.9, "centre_eV": -5.77, "lower_mark_eV": -6.9, "upper_mark_eV": -1.0}, "Pb 6p": {"electrons_per_atom": 0.9, "centre_eV": -2.77, "lower_mark_eV": -5.1, "upper_mark_eV": -1.2}, "I 5p": {"electrons_per_atom": 1.4, "centre_eV": -5.73, "lower_mark_eV": -6.2, "upper_mark_eV": -5.6}, "O 2p": {"electrons_per_atom": 5.0, "centre_eV": -2.1, "lower_mark_eV": -5.8, "upper_mark_eV": -0.4}}, "shares_within_0.3_eV_of_the_valence_band_top_percent": {"O 2p": 98, "Pb 6s": 1, "the rest": 1}, "shares_within_0.3_eV_of_the_conduction_band_bottom_percent": {"Pb 6p": 72, "O 2p": 12, "the rest": 16}, "shares_of_the_highest_filled_state_percent": {"O 2p": 99, "the rest": 1}, "shares_of_the_lowest_empty_state_percent": {"Pb 6p": 79, "O 2p": 6, "the rest": 15}}, "ground_state": {"method": "r²SCAN", "program": "our DFT code", "energy_above_hull_meV_per_atom": 31, "magnetic_order": "none"}, "notes_on_the_results": {"notes": ["The remaining notes are on the crystal's structure and ground state.", "The crystal lies 31 meV per atom above another structure of this formula, one from the Materials Project in space group P2_1/c."]}, "run_times": {"this_property": ["Our DFT code, r²SCAN single point with density of states (10 atoms, 6×6×6 k-mesh, 12×12×12 k-mesh for the density of states): 7 s on 16 vCPUs (AMD EPYC)."]}}